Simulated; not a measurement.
{"formula": "Ba2UBe2P4", "space_group": "C2/m", "property": "Bader charges", "method": {"name": "r²SCAN, with Bader's analysis of the density", "program": "our DFT code", "known_error": "In our tests on over 100 crystals, our DFT code's and VASP's mean charges of an element differed by 0.01 e in the median, and by about 0.3 e at most, in perchlorates, where our DFT code's match a calculation with all the electrons."}, "notes": ["Sites are numbered by element in the order of the structure's list, and are given only where an element's atoms differ by 0.05 e or more.", "A Bader charge is not an oxidation state: in a salt it's usually smaller, and in an alloy it also counts how the atoms share the space.", "Our own script averages the atoms' charges, and gives any maximum of the density on a bond between two like atoms of a non-metal or metalloid to those atoms.", "Electrons between the atoms, as in an electride, count as an atom's unless the density has a maximum there.", "The values leave out spin–orbit coupling.", "The remaining notes are on the crystal's structure and ground state.", "A partly filled 5f shell has several states in r²SCAN, and a calculation can end in one that is up to 0.1 eV per atom above the lowest, with another gap and another ranking of the magnetic orders. In our tests, r²SCAN's volumes for metals with moments on uranium ran from 4% too small to 7% too large.", "DFT can miss strong correlation in the 5f bands of uranium, so the real states at the Fermi level may be quite different.", "r²SCAN can give a metal moments that are too large, or that the real one lacks, and can choose the wrong order."], "caution": "The crystal's structure or ground state is in some doubt; see the notes after the results.", "structure": {"cell": {"a": 14.726, "b": 3.969, "c": 7.468, "beta": 110.6}, "sites": [["Ba", "4i", 0.1356, 0, 0.573], ["U", "2a", 0, 0, 0], ["Be", "4i", 0.3244, 0, 0.0199], ["P", "4i", 0.2037, 0, 0.1511], ["P", "4i", 0.4743, 0, 0.2353]], "relaxed_in": "r²SCAN", "starting_structure": "a calculated one from the Alexandria database"}, "values": {"mean_charges_e": {"Ba": 1.32, "U": 1.78, "Be": 1.58, "P": -1.89}, "charges_of_unlike_sites_e": {"P1": -2.04, "P2": -1.74}, "mean_basin_volumes_Å3": {"Ba": 27.1, "U": 20.2, "Be": 2.7, "P": 31.1}}, "ground_state": {"method": "r²SCAN", "program": "our DFT code", "energy_above_hull_meV_per_atom": 17, "magnetic_order": "ferromagnetic", "kind_of_order_is_decided_in_this_method": false}, "notes_on_the_results": {"notes": ["The remaining notes are on the crystal's structure and ground state.", "The ground state's moments on uranium are the spins alone, without the orbital moments that spin–orbit coupling brings. The real moments on uranium, and their order, may be quite different, and in many such metals they vanish.", "The magnetic order is undecided, since the lowest states are too close to rank with confidence.", "Spin–orbit coupling takes the ground state's density of states at the Fermi level from 0.16 to 0.20 per eV per atom."]}, "run_times": {"this_property": ["Our DFT code, r²SCAN single point with Bader charges (9 atoms, 480 k-points, spin-polarised): 84 s on 16 vCPUs (Intel Xeon)."]}}